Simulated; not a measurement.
{"formula": "Sc2GaVO6", "space_group": "R3", "property": "a calculation that gave no result", "of": {"calculation": "magnetocrystalline anisotropy", "settings": {"functional": "r2SCAN", "self-consistent": false}}, "method": {"name": "magnetocrystalline anisotropy, for the crystal as relaxed in r²SCAN+U (U = 1 eV on V)", "program": "dft"}, "notes": ["The remaining notes are on the crystal's structure and ground state.", "In our tests on oxides, the gap in r²SCAN with a U missed measured ones by 0.5 eV on average, and was about as often too wide as too narrow.", "r²SCAN+U can choose the wrong magnetic order, or give one to a crystal that really has none."], "structure": {"cell": {"a": 5.184, "c": 13.832}, "sites": [["Sc", "3a", 0, 0, 0], ["Sc", "3a", 0, 0, 0.4965], ["Ga", "3a", 0, 0, 0.2111], ["V", "3a", 0, 0, 0.7082], ["O", "9b", 0.0447, 0.3528, 0.2752], ["O", "9b", 0.0463, 0.6887, 0.7763]], "relaxed_in": "r²SCAN+U (U = 1 eV on V)", "starting_structure": "a calculated one from the Alexandria database"}, "ground_state": {"method": "r²SCAN+U", "program": "dft", "energy_above_hull_meV_per_atom": 52, "magnetic_order": "antiferromagnetic"}, "notes_on_the_results": {"notes": ["The anisotropy is not settled, since second variation comes out unstable, and self-consistent runs alone aren't made for an order of so low a symmetry. The finest k-mesh has 72 points, with a smearing of 0.05 eV. An unstable response may be the method's fault, or the calculated collinear order may be no minimum."]}, "run_times": {"this_calculation": ["r²SCAN single point with force-theorem magnetic anisotropy, stopped by an error, 3 runs (20 atoms, 48 k-points, spin-polarised): 56 to 93 s each on 16 vCPUs (AMD EPYC), summing to 3.7 min.", "r²SCAN single point, 2 runs (20 atoms, spin-polarised): 44 s (48 k-points) and 49 s (72 k-points) on 16 vCPUs (AMD EPYC).", "pymatgen, Ewald sums of magnetic dipoles: 2 s on 4 vCPUs (Intel Xeon).", "Together these used 84 vCPU-minutes."]}}